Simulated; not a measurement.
{"formula": "BaAu2Te2S6", "space_group": "P-1", "property": "Mössbauer parameters", "of": {"nucleus": "197Au"}, "method": {"name": "r²SCAN+rVV10", "program": "dft", "known_error": "Those of linear gold(I) were 11 to 38% too small, and those of square-planar gold(III) up to 1.9 mm/s off, most of all where the measured one is near zero."}, "notes": ["Spin–orbit coupling is left out, which can move the gradients at and beside Au and Te. In our tests it moved some heavy elements' by next to nothing, and Bi's in Bi₂Se₃ by over half.", "The remaining notes are on the crystal's structure and ground state.", "The gap in r²SCAN+rVV10 is typically 20 to 30% too narrow, by our tests.", "With spin–orbit coupling a gap in r²SCAN+rVV10 is usually too narrow, so it needn't be nearer the real one than the gap without."], "structure": {"cell": {"a": 7.32, "b": 7.456, "c": 8.05, "alpha": 118.72, "beta": 86.32, "gamma": 117.21}, "sites": [["Ba", "1a", 0, 0, 0], ["Au", "2i", 0.2185, 0.8726, 0.5174], ["Te", "2i", 0.3414, 0.668, 0.0339], ["S", "2i", 0.0911, 0.7912, 0.2236], ["S", "2i", 0.3607, 0.9295, 0.793], ["S", "2i", 0.3901, 0.5145, 0.2116]], "relaxed_in": "r²SCAN+rVV10", "starting_structure": "a calculated one from the Alexandria database"}, "values": {"sites": {"Au": {"isomer_shift_mm_per_s": null, "quadrupole_splitting_mm_per_s": -5.44, "Vzz_1e21_V_per_m2": -51.0, "asymmetry": 0.16, "Vzz_axis": "towards a neighbouring S"}}}, "ground_state": {"method": "r²SCAN+rVV10", "program": "dft", "energy_above_hull_meV_per_atom": 141, "magnetic_order": "none"}, "notes_on_the_results": {"notes": ["The parameters are for atoms at rest. Velocities are for the γ ray of 77.3 keV. The splitting has the sign of eQVzz, for the ground level's tabulated quadrupole moment Q of +547 mb (Stone, IAEA, INDC(NDS)-0833, 2021).", "At Au the isomer shift comes out as +2.26 mm/s.", "By Löwdin's projections in the DFT code, Au's d orbitals hold 9.66 electrons, and dxy + dx²−y² − (dxz + dyz)/2 − dz² is +0.26, with z along the axis of Vzz. These counts move charge from anions to cations, so they compare only between sites with like neighbours, and to about 0.03 electron. A positive imbalance makes Vzz more positive, but uneven p orbitals, which aren't counted, often outweigh it.", "The isomer shift is against a source in Pt, from the density at the nucleus by a straight line that is fitted to the measured shifts of 12 sites. It misses those by nearly a fifth of their range, so the shift isn't given as a value."]}, "run_times": {"this_property": ["r²SCAN+rVV10 single point with electric field gradients (11 atoms, 5×5×5 k-mesh): 60 s on 4 vCPUs (Intel Xeon).", "r²SCAN+rVV10 single point (11 atoms, 5×5×5 k-mesh): 19 s on 16 vCPUs (AMD EPYC).", "Together these used 9.1 vCPU-minutes."]}}